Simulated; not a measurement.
{"formula": "Hf2NbGe2", "space_group": "P4/mbm", "property": "orbital make-up of the electronic states", "method": {"name": "r²SCAN, with Löwdin's projections of the states", "program": "our DFT code", "known_error": "In our tests on 61 crystals, our DFT code and VASP agreed within 0.05 eV on a centre and 1 point on a share nine times in ten, but another choice of orbitals often changes a share by 10 to 60% of itself, and typically moves a centre by 0.1 eV, or by 0.3 for an early metal's d and 0.7 for a metal's p."}, "notes": ["Our DFT code projects the states on free atoms' orbitals, made orthogonal by Löwdin's method, and our own script averages over energy, so counts and shares are approximate.", "A shell's centre is the mean energy of the middle 80% of its filled states, over all its element's atoms, and its marks are the means around their 10% and 90% points. Its count includes its share of the bonds, so a formally empty shell has one too.", "Energies are from the Fermi level, and states are counted down to −17 eV. A shell may have gaps between its marks, so its centre is a mean and needn't be a level. Weight in a distant band can pull a mark far out, and the centre too.", "Densities of states are of both spins, and are converged to about 5%, except beside narrow peaks and in dips. Those at the Fermi level are averaged over about 0.1 eV, so beside a steep edge they take in its tail.", "The rest of the states lies in shells that aren't named, such as most elements' outer s, or in no orbital, as between the atoms. Most metals' empty p shells aren't projected on, so their neighbours' counts and shares take in part of that weight.", "These states are calculated without spin–orbit coupling, which would split Hf 5d."], "values": {"filled_shells": {"Hf 5d": {"electrons_per_atom": 3.1, "centre_eV": -2.3, "lower_mark_eV": -6.9, "upper_mark_eV": -0.5}, "Nb 4d": {"electrons_per_atom": 4.3, "centre_eV": -1.66, "lower_mark_eV": -4.9, "upper_mark_eV": -0.4}, "Ge 4s": {"electrons_per_atom": 1.2, "centre_eV": -9.48, "lower_mark_eV": -11.3, "upper_mark_eV": -6.1}, "Ge 4p": {"electrons_per_atom": 3.0, "centre_eV": -3.45, "lower_mark_eV": -6.4, "upper_mark_eV": -1.5}}, "states_at_the_fermi_level_per_eV_per_atom": 0.36, "mean_states_per_eV_per_atom_in_ranges_from_the_fermi_level": {"−1.5 to 0 eV": 0.77, "−0.3 to 0 eV": 0.5, "0 to 0.3 eV": 0.33, "0 to 1.5 eV": 0.35}, "shares_at_the_fermi_level_percent": {"Hf 5d": 45, "Nb 4d": 41, "Ge 4p": 7, "the rest": 7}, "states_at_the_fermi_level_per_eV_per_atom_of_its_element": {"Hf 5d": 0.41, "Nb 4d": 0.75, "Ge 4s": 0.004, "Ge 4p": 0.063}}, "structure": {"cell": {"a": 6.933, "c": 3.744}, "sites": [["Hf", "4g", 0.1735, 0.6735, 0], ["Nb", "2b", 0, 0, 0.5], ["Ge", "4h", 0.3703, 0.8703, 0.5]], "relaxed_in": "r²SCAN", "starting_structure": "a calculated one from the Alexandria database"}, "ground_state": {"method": "r²SCAN", "program": "our DFT code", "energy_above_hull_meV_per_atom": 0, "magnetic_order": "none"}, "notes_on_the_results": {"notes": ["Within 1.5 eV of the Fermi level the density of states, per eV and atom and averaged over about 0.1 eV, is highest (1.27) at −1.40 eV. It stays above half of that from −1.73 to −1.12 eV, which reaches beyond those 1.5 eV. Within 1.5 eV of the Fermi level it is lowest (0.23) at +0.60 eV."]}, "run_times": {"this_property": ["Our DFT code, r²SCAN single point with density of states (10 atoms, 250 k-points, 1,800-point k-mesh for the density of states): 26 s on 16 vCPUs (AMD EPYC)."]}}